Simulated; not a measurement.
{"molecule": "SiH2(OMe2)", "what": "The cross section and rate for the ionisation of (dimethyl ether)dihydridosilicon by electrons, with its polarisability, in the gas", "formula": "C2H8OSi", "ligands": {"OMe2": "dimethyl ether"}, "about": "Each species is calculated as one molecule in vacuum, in its lowest form found. Molecules are chosen to fill series, and some have never been made.", "series": ["The ions of MH2(OMe2), in the gas", "The ions of SiH2L (L neutral), in the gas"], "method": {"structure": "The lowest form found of the neutral, a singlet, from starts that the learned potential OrbMol-v2 proposed. It was relaxed in ωB97X-D3(BJ), in PySCF.", "cross_section": "The binary-encounter-Bethe (BEB) model of Kim and Rudd (Phys. Rev. A 50, 3954), a formula with no fitted constant, on the binding and kinetic energies of Hartree–Fock orbitals from PySCF 2.15.1. Those are in def2-TZVP. The level with the largest share (96%) of the orbital that ωB97X-D3(BJ)'s ion lacks is moved to ωB97M-V's vertical ionisation energy, as is any that lies above that, and the others keep Hartree–Fock's energies, which are often too deep. The rates depend strongly on those levels, so they're rougher than the peak. It's the total over all the ions that a collision gives, but leaves out excitation followed by autoionisation. Orbitals of like energies are listed together. Atoms beyond Ne have that basis uncontracted, and SBKJC core potentials, after Huo and Kim (Chem. Phys. Lett. 319, 576). Ionisation from those cores is left out.", "on_G₀W₀'s_levels": "The same sum, on ωB97X-D3(BJ)'s orbitals in that basis, with their binding energies from PySCF's G₀W₀ (density-fitted, by analytic continuation), and with no level moved. Each estimates a band of the photoelectron spectrum, without spin–orbit coupling, though beyond about 20 eV a real band often breaks up into satellites. Levels that DFT puts deeper than 40 eV only keep DFT's energies, and are marked so. A level's make-up is Löwdin's, in the free atoms' orbitals.", "dipole_and_polarisability": "ωB97M-V without its VV10 term, in PySCF, with all electrons in x2c-TZVPPall and diffuse functions. The polarisability is the electronic part alone, from the dipole in small static fields."}, "checks_against_measurements": ["On 13 measured peak cross sections of main-group molecules (etchants, CO2 and halides of Si, Ga, Ge and Sn), BEB on Hartree–Fock's levels is off by a mean of 1.54 Å² (20.6%), and it misses the limits that were set beforehand (20% in values, 50% in their differences, and 85% of those with the right sign). Its mean signed error is -9.8%, and its largest is 3.71 Å². Its differences between related molecules are 38% off, and 10 of the 11 that are clearly not zero have the right sign. On those 13, BEB on G₀W₀'s levels is off by 22.7%, and misses the limits too. On 7 more (alcohols, oxides of nitrogen and C2H2), which are too few to judge, the two are off by 12.5% and 20.6%, or 16.1% and 19.5% with a rough value for SiMe4.", "The rates, and the cross sections away from the peak, aren't checked.", "On 240 measured photoelectron bands up to 20 eV, of 50 small closed-shell molecules with no metal (matched in order), G₀W₀ is off by a mean of 0.24 eV (1.6%) and at most 1.0 eV, which passes the limit of 3% that was set beforehand. On 58 measured first bands of closed shells, many with heavy atoms, G₀W₀ is off by a mean of 0.15 eV (1.3%) and at most 0.5 eV, which passes the limit of 3% that was set beforehand. Radicals' aren't checked.", "On 16 measured polarisabilities (of hydrides, halides, three metallocenes and OsO4), ωB97M-V is off by a mean of 0.31 Å³ (3.6%), which passes the limit of 6% that was set beforehand, as do its trends. It had no case like this one, so this counts as unchecked."], "vertical_ionisation_energy_eV": {"ωB97M-V": 7.67, "PBE0-D3(BJ)": 7.51, "r²SCAN-D4": 7.45, "B2GP-PLYP-D3(BJ)": 7.52, "CCSD(T)": 7.67}, "Hartree–Fock_orbitals_[binding_eV,kinetic_eV,electrons]": [[7.6, 12.4, 2, "moved to the ionisation energy"], [11.3, 16.6, 2], [13.6, 48.2, 2], [14.8, 39.2, 2], [15.6, 33.5, 2], [16.2, 28.2, 2], [16.6, 19.6, 2], [18.8, 43.6, 2], [19.3, 38.1, 2], [20.5, 33.7, 2], [25.3, 41.7, 2], [27.6, 40.8, 2], [39.3, 68.3, 2], [307.7, 436.0, 4], [561.7, 794.4, 2]], "BEB_cross_section_Å²": {"8 eV": 0.135, "10 eV": 0.973, "12 eV": 1.78, "15 eV": 3.05, "20 eV": 5.36, "30 eV": 8.82, "50 eV": 11.4, "70 eV": 11.7, "100 eV": 11.2, "200 eV": 8.67, "500 eV": 5.01, "1000 eV": 3.02}, "its_peak": {"eV": 67, "Å²": 11.7}, "BEB_rate_coefficient_for_Maxwellian_electrons_m³_per_s": {"kT = 2 eV": {"value": 9.9e-16, "with_the_methods'_highest_and_lowest_ionisation_energies": [9.9e-16, 1.2e-15]}, "kT = 3 eV": {"value": 5.1e-15, "with_the_methods'_highest_and_lowest_ionisation_energies": [5.1e-15, 5.7e-15]}, "kT = 5 eV": {"value": 2.4e-14, "with_the_methods'_highest_and_lowest_ionisation_energies": [2.4e-14, 2.5e-14]}, "kT = 10 eV": {"value": 9.7e-14, "with_the_methods'_highest_and_lowest_ionisation_energies": [9.7e-14, 1e-13]}}, "on_G₀W₀'s_levels": {"G₀W₀_levels_[binding_eV,kinetic_eV,electrons,make-up]": [[7.7, 13.1, 2, "64% Si 3p, 24% Si 3s"], [10.8, 18.7, 2, "59% H 1s, 32% Si 3p"], [12.3, 50.4, 2, "55% O 2p, 26% H 1s"], [13.8, 41.4, 2, "33% O 2p, 29% H 1s"], [14.8, 33.6, 2, "55% C 2p, 35% H 1s"], [15.4, 28.8, 2, "59% C 2p, 37% H 1s"], [15.5, 19.7, 2, "40% H 1s, 28% Si 3s"], [17.6, 44.7, 2, "39% C 2p, 36% O 2p"], [17.7, 35.6, 2, "43% C 2p, 32% O 2p"], [18.6, 32.1, 2, "36% O 2p, 25% C 2p"], [22.7, 42.8, 2, "34% C 2s, 33% H 1s"], [24.8, 42.5, 2, "46% C 2s, 27% H 1s"], [33.7, 68.6, 2, "62% O 2s"], [281.6, 435.5, 4, "99% C 1s", "DFT's"], [525.3, 793.8, 2, "100% O 1s", "DFT's"]], "BEB_cross_section_Å²": {"8 eV": 0.103, "10 eV": 0.906, "12 eV": 1.78, "15 eV": 3.22, "20 eV": 5.92, "30 eV": 9.72, "50 eV": 12.4, "70 eV": 12.8, "100 eV": 12.1, "200 eV": 9.37, "500 eV": 5.39, "1000 eV": 3.25}, "its_peak": {"eV": 66, "Å²": 12.8}, "BEB_rate_coefficient_for_Maxwellian_electrons_m³_per_s": {"kT = 2 eV": 9.8e-16, "kT = 3 eV": 5.3e-15, "kT = 5 eV": 2.5e-14, "kT = 10 eV": 1.1e-13}, "agreement": "Its first level, at 7.74 eV, is 1% above ωB97M-V's vertical ionisation energy. Its peak is 9% above that on Hartree–Fock's levels, and its rate at kT = 3 eV is 3% above theirs."}, "in_ωB97M-V": {"dipole_moment_D": 4.8, "mean_polarisability_Å³": 10.5}, "atoms_in_ωB97X-D3(BJ)_Å": "Si 0.000 0.000 0.000; H 1.473 0.322 -0.255; H -0.059 -1.035 -1.111; C 0.202 1.393 -2.588; O -0.499 1.388 -1.335; C -0.616 2.699 -0.767; H 0.186 0.372 -2.957; H -0.315 2.064 -3.279; H 1.234 1.717 -2.429; H 0.378 3.100 -0.547; H -1.140 3.345 -1.475; H -1.188 2.592 0.153", "run_times": ["ωB97X-D3(BJ) relaxations of a neutral species, with its vibrations, and its single points in four functionals and with spin–orbit coupling, and its ions at that structure, its Hartree–Fock orbitals and its dipole in small fields, in PySCF (12 atoms): 336 s on 4 vCPUs (Intel Xeon).", "ωB97X-D3(BJ) single points of a neutral and its cation, with the neutral's Hartree–Fock orbitals and G0W0 levels, in PySCF (12 atoms): 52 s on 4 vCPUs (AMD EPYC)."]}